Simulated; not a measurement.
{"formula": "Cs3Ta5O14", "space_group": "P31m", "property": "Bader charges", "method": {"name": "r²SCAN, with Bader's analysis of the density", "program": "our DFT code", "known_error": "In our tests on over 100 crystals, our DFT code's and VASP's mean charges of an element differed by 0.01 e in the median, and by about 0.3 e at most, in perchlorates, where our DFT code's match a calculation with all the electrons."}, "notes": ["Sites are numbered by element in the order of the structure's list, and are given only where an element's atoms differ by 0.05 e or more.", "A Bader charge is not an oxidation state: in a salt it's usually smaller, and in an alloy it also counts how the atoms share the space.", "Our own script averages the atoms' charges, and gives any maximum of the density on a bond between two like atoms of a non-metal or metalloid to those atoms.", "The values leave out spin–orbit coupling.", "The remaining notes are on the crystal's structure and ground state.", "In a wide-gap oxide of Ti, V, Nb, Ta, Mo or W, the gap in r²SCAN is typically 0 to 15% below the measured edge of absorption, by our tests.", "With spin–orbit coupling a gap in r²SCAN is usually too narrow, so it needn't be nearer the real one than the gap without."], "caution": "The crystal's structure or ground state is in some doubt; see the notes after the results.", "structure": {"cell": {"a": 9.319, "c": 5.612}, "sites": [["Cs", "3c", 0.3788, 0, 0], ["Ta", "2b", "1/3", "2/3", 0.4918], ["Ta", "3c", 0.7709, 0, 0.5071], ["O", "2b", "1/3", "2/3", 0.8077], ["O", "3c", 0.1695, 0, 0.4503], ["O", "3c", 0.7466, 0, 0.8171], ["O", "6d", 0.1669, 0.709, 0.3874]], "relaxed_in": "r²SCAN", "starting_structure": "a guess, made by putting other elements into a known structure and scaling its cell"}, "values": {"mean_charges_e": {"Cs": 0.9, "Ta": 2.87, "O": -1.22}, "charges_of_unlike_sites_e": {"Ta1": 2.8, "Ta2": 2.91, "O1": -1.15, "O2": -1.27, "O3": -1.1, "O4": -1.27}, "mean_basin_volumes_Å3": {"Cs": 35.2, "Ta": 11.5, "O": 18.2}}, "ground_state": {"method": "r²SCAN", "program": "our DFT code", "energy_above_hull_meV_per_atom": 122, "magnetic_order": "none"}, "notes_on_the_results": {"notes": ["The remaining notes are on the crystal's structure and ground state.", "The crystal lies 122 meV per atom above another structure of this formula, one from the Materials Project in space group Pbam."]}, "run_times": {"this_property": ["Our DFT code, r²SCAN single point with Bader charges (22 atoms, 112 k-points): 61 s on 4 vCPUs (Intel Xeon)."]}}